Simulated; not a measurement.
{"formula": "BiCrO3", "space_group": "P2_1/c", "property": "Bader charges", "method": {"name": "r²SCAN+U (U = 1 eV on Cr), with Bader's analysis of the density", "program": "our DFT code", "known_error": "In our tests on over 100 crystals, our DFT code's and VASP's mean charges of an element differed by 0.01 e in the median, and by about 0.3 e at most, in perchlorates, where our DFT code's match a calculation with all the electrons."}, "notes": ["A Bader charge is not an oxidation state: in a salt it's usually smaller, and in an alloy it also counts how the atoms share the space.", "Our own script averages the atoms' charges, and gives any maximum of the density on a bond between two like atoms of a non-metal or metalloid to those atoms.", "The values leave out spin–orbit coupling.", "The remaining notes are on the crystal's structure and ground state.", "In our tests on oxides, the gap in r²SCAN with a U missed measured ones by 0.5 eV on average, and was about as often too wide as too narrow.", "With spin–orbit coupling a gap in r²SCAN+U is usually too narrow, so it needn't be nearer the real one than the gap without.", "r²SCAN+U can choose the wrong magnetic order, or give one to a crystal that really has none."], "caution": "The crystal's structure or ground state is in some doubt; see the notes after the results.", "structure": {"cell": {"a": 7.147, "b": 5.035, "c": 7.182, "beta": 104.08}, "sites": [["Bi", "4e", 0.1535, 0.2646, 0.1553], ["Cr", "4e", 0.4251, 0.7531, 0.0571], ["O", "4e", 0.1691, 0.6188, 0.5473], ["O", "4e", 0.3114, 0.0936, 0.4403], ["O", "4e", 0.4388, 0.5667, 0.3117]], "relaxed_in": "r²SCAN+U (U = 1 eV on Cr)", "starting_structure": "a calculated one from the Alexandria database"}, "values": {"mean_charges_e": {"Bi": 1.86, "Cr": 1.87, "O": -1.24}, "mean_basin_volumes_Å3": {"Bi": 19.0, "Cr": 7.6, "O": 12.0}}, "ground_state": {"method": "r²SCAN+U", "program": "our DFT code", "energy_above_hull_meV_per_atom": 42, "magnetic_order": "antiferromagnetic"}, "notes_on_the_results": {"notes": ["The remaining notes are on the crystal's structure and ground state.", "Another structure of this formula, one from the Materials Project in space group Pnma, lies 22 meV per atom below the crystal.", "Another structure of this formula, a measured one (COD 4004038) in space group C2/c, lies 22 meV per atom below the crystal."]}, "run_times": {"this_property": ["Our DFT code, r²SCAN+U single point with Bader charges (20 atoms, 168 k-points, spin-polarised): 87 s on 16 vCPUs (Intel Xeon)."]}}